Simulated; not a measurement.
{"material": "amorphous Hf₇₉Si₂₁ oxynitride with 14% N", "family": "amorphous high-κ oxides", "design": {"base": "Hf", "second": "Si", "second_percent": 21, "third": null, "third_percent": 0, "fourth": null, "fourth_percent": 0, "nitrogen": 14}, "nominal_atomic_percent": {"Hf": 27.53, "N": 9.12, "O": 56.03, "Si": 7.32}, "method": "The learned potential PET-MAD-S 1.6 cooled 6 melts of about 100 atoms (starting temperature 4200 to 4500 K) at 93 to 99 K/ps, with its pressure corrected to DFT's, to 45% of their starting temperature, and then to 300 K in a few ps. r²SCAN+rVV10 then relaxed each glass's atoms and volume at 0 K. Springs kept the hot anions from pairing. So fast a quench leaves more disorder than a real glass has, and the composition may really crystallise or unmix. VASP then calculated the cells in r²SCAN+rVV10 at one k-point, without spin. A cell counts as relaxed if no force is over 0.15 eV/Å. A learned potential proposes how the ions follow a strain or a field, and directions in which it slides are pinned. That can leave one cell's modulus a fifth too high. The moduli are Voigt's averages, an upper bound. Neighbours are counted within 1.32 times the cation's usual distance to its three nearest anions, and their means are over the cations. The mean bond length averages each kind of bond's median. The formation energy is from the elements' crystals and molecules, whose runs had their own cutoff and k-meshes, with no correction. The electrons' responses are plain r²SCAN's. The spectrum is of independent electrons on a finer mesh, with the empty bands raised by HSE06's shift. Tauc's line is fitted where α is 30,000 to 200,000 per cm, and no gap is given where it ends well below the cells' lowest transitions. The index is at 633 nm, from ε∞ in a finite field, with that spectrum's dispersion.", "check_against_measurements": {"summary": "Against measurements on dense films and bulk glasses of oxides and oxynitrides, this method's mean error, and its root-mean-square error in a change, were: density 1% low and 5% (45 cases); Young's modulus 18% low and 21% (29 cases); index 1% high and 3% (34 cases); dielectric constant κ 3% low and 37% (76 cases); Tauc gap 13% low and 23% (31 cases, and 1 with no value). Over amorphous materials of all sorts, they were 1% high and 2% for 50 bond lengths, and 1% high and 13% for 53 coordination numbers. No formation energy or thermal conductivity was compared.", "properties": {"density": {"bar": "met", "least_change_taken_as_resolved": "12%"}, "Young's modulus": {"bar": "missed, with an error in a change of 21% (23% among films), against a bar of 11% and 64% for predicting no change", "least_change_taken_as_resolved": "26%"}, "refractive index": {"bar": "missed, with an error in a change of 4.1% among films, against a bar of 3.5% and 19% for predicting no change", "least_change_taken_as_resolved": "7%"}, "dielectric constant κ": {"bar": "missed, with an error in a change of 37% (45% among films), against a bar of 15% and 90% for predicting no change", "least_change_taken_as_resolved": "57%"}, "Tauc gap": {"bar": "missed, with an error in a change of 23%, against a bar of 9% and 39% for predicting no change", "least_change_taken_as_resolved": "26%"}, "mean bond length": {"bar": "missed, with an error in a change of 2.7% among films, against a bar of 2% and 22% for predicting no change", "least_change_taken_as_resolved": "4%"}, "mean coordination number": {"bar": "missed, with an error in a change of 13% (15% among films), against a bar of 10% and 69% for predicting no change", "least_change_taken_as_resolved": "17%"}}}, "density_g_per_cm3": {"mean": 8.218, "standard_error": 0.059, "cells": 6}, "youngs_modulus_gpa": {"mean": 139.908, "standard_error": 5.159, "cells": 5}, "refractive_index": {"mean": 2.086, "standard_error": 0.008, "cells": 4}, "static_dielectric_constant": {"mean": 16.491, "standard_error": 0.494, "cells": 4}, "tauc_gap_ev": {"mean": 4.499, "standard_error": 0.06, "cells": 4}, "mean_coordination": {"mean": 5.745, "standard_error": 0.046, "cells": 6}, "mean_bond_length_angstrom": {"mean": 2.045, "standard_error": 0.004, "cells": 6}, "formation_energy_ev_per_atom": {"mean": -3.257, "standard_error": 0.013, "cells": 6}, "reuss_lower_bound_on_youngs_modulus_gpa": 122.378, "neighbours": {"Hf": {"N": {"number": 0.915, "median_distance_angstrom": 2.154}, "O": {"number": 5.287, "median_distance_angstrom": 2.106}}, "N": {"Hf": {"number": 2.778, "median_distance_angstrom": 2.154}, "Si": {"number": 0.741, "median_distance_angstrom": 1.705}}, "O": {"Hf": {"number": 2.588, "median_distance_angstrom": 2.106}, "Si": {"number": 0.412, "median_distance_angstrom": 1.641}}, "Si": {"N": {"number": 0.909, "median_distance_angstrom": 1.705}, "O": {"number": 3.136, "median_distance_angstrom": 1.641}}}, "spectrum": {"note": "Near and below the gap it includes the defect states that so fast a quench leaves.", "photon_energy_ev": [3.5, 4.0, 4.5, 5.0, 5.5, 6.0, 6.5, 7.0, 7.5], "epsilon_2": [0.0, 0.0, 0.047, 0.266, 0.921, 1.826, 2.686, 3.533, 4.199]}, "notes_on_the_results": {"remarks": ["Cell 1 gave no elastic constants. They came out unstable, which this method's noise can cause.", "HSE06's highest filled and lowest empty levels at Γ, which may be a defect's, lie 4.52, 4.27, 4.23, 4.07 eV apart in the cells. It puts the six levels on each side of the gap 0.95 eV further apart, on average, than r²SCAN does.", "Tauc's line is fitted to the cells' mean r²SCAN spectrum of independent electrons, raised by that much, where α is 30,000 to 200,000 cm⁻¹. α first reaches 10,000 cm⁻¹ at 4.70 eV and 100,000 cm⁻¹ at 5.50 eV.", "The cells' own indices are 2.075, 2.078, 2.111, 2.082, and those cells' mean density is 8.280 g/cm³."]}, "run_times": ["melt and quench on the learned potential PET-MAD-S 1.6 (with VASP's single points, to correct its pressure), 6 runs (95 to 106 atoms): 6,782 to 10,440 s each on 4 vCPUs (AMD EPYC).", "r²SCAN+rVV10 relaxation in VASP, 6 runs (95 to 106 atoms): 364 to 856 s each on 16 vCPUs (AMD EPYC, Intel Xeon).", "r²SCAN response to a field in VASP, 4 runs (95 to 106 atoms): 790 to 1,840 s each on 16 vCPUs (AMD EPYC, Intel Xeon).", "r²SCAN+rVV10 force constants in VASP, 4 runs (95 to 106 atoms): 493 to 1,066 s each on 16 vCPUs (AMD EPYC, Intel Xeon).", "r²SCAN+rVV10 elastic constants in VASP, with no result: 1,617 s on 16 vCPUs (AMD EPYC).", "HSE06 levels in VASP, 4 runs (95 to 106 atoms): 214 to 292 s each on 16 vCPUs (AMD EPYC, Intel Xeon).", "r²SCAN optical spectrum in VASP, 4 runs (95 to 106 atoms): 428 to 886 s each on 16 vCPUs (AMD EPYC, Intel Xeon).", "r²SCAN+rVV10 elastic constants in VASP, 5 runs (95 to 103 atoms): 1,008 to 1,454 s each on 16 vCPUs (AMD EPYC, Intel Xeon)."]}